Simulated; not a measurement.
{"formula": "Mn6CoRu5", "space_group": "Immm", "property": "orbital make-up of the electronic states", "method": {"name": "r²SCAN, with Löwdin's projections of the states", "program": "our DFT code", "known_error": "In our tests on 61 crystals, our DFT code and VASP agreed within 0.05 eV on a centre and 1 point on a share nine times in ten, but another choice of orbitals often changes a share by 10 to 60% of itself, and typically moves a centre by 0.1 eV, or by 0.3 for an early metal's d and 0.7 for a metal's p."}, "notes": ["Our DFT code projects the states on free atoms' orbitals, made orthogonal by Löwdin's method, and our own script averages over energy, so counts and shares are approximate.", "A shell's centre is the mean energy of the middle 80% of its filled states, over all its element's atoms, and its marks are the means around their 10% and 90% points. Its count includes its share of the bonds, so a formally empty shell has one too.", "Energies are from the Fermi level, and states are counted down to −12 eV. A shell may have gaps between its marks, so its centre is a mean and needn't be a level. Weight in a distant band can pull a mark far out, and the centre too.", "Densities of states are of both spins, and are converged to about 5%, except beside narrow peaks and in dips. Those at the Fermi level are averaged over about 0.1 eV, so beside a steep edge they take in its tail.", "The rest of the states lies in shells that aren't named, such as most elements' outer s, or in no orbital, as between the atoms. Most metals' empty p shells aren't projected on, so their neighbours' counts and shares take in part of that weight.", "The remaining notes are on the crystal's structure and ground state.", "r²SCAN puts the magnetic metals Cr, Fe and Co too low in energy beside many of their compounds, so one that has been made can seem unstable, most of all where that element is among its competing phases.", "r²SCAN can give a metal moments that are too large, or that the real one lacks, and can choose the wrong order.", "r²SCAN's large moments on Mn made several metals' volumes over 5% too large in our tests."], "structure": {"cell": {"a": 4.204, "b": 5.961, "c": 12.602}, "sites": [["Mn", "4g", 0, 0.2398, 0], ["Mn", "8l", 0, 0.2554, 0.3375], ["Co", "2b", 0, 0.5, 0.5], ["Ru", "2c", 0.5, 0.5, 0], ["Ru", "4i", 0, 0, 0.1711], ["Ru", "4j", 0.5, 0, 0.3329]], "relaxed_in": "r²SCAN", "starting_structure": "a calculated one from the Alexandria database"}, "values": {"filled_shells": {"Mn 3d": {"electrons_per_atom": 5.6, "centre_eV": -2.67, "lower_mark_eV": -4.6, "upper_mark_eV": -0.8}, "Co 3d": {"electrons_per_atom": 7.9, "centre_eV": -1.9, "lower_mark_eV": -3.9, "upper_mark_eV": -0.8}, "Ru 4d": {"electrons_per_atom": 7.4, "centre_eV": -2.75, "lower_mark_eV": -4.8, "upper_mark_eV": -0.7}}, "states_at_the_fermi_level_per_eV_per_atom": 0.58, "mean_states_per_eV_per_atom_in_ranges_from_the_fermi_level": {"−1.5 to 0 eV": 1.35, "−0.3 to 0 eV": 0.63, "0 to 0.3 eV": 0.59, "0 to 1.5 eV": 0.64}, "shares_at_the_fermi_level_percent": {"Ru 4d": 51, "Mn 3d": 26, "Co 3d": 5, "the rest": 18}, "states_at_the_fermi_level_per_eV_per_atom_of_its_element": {"Mn 3d": 0.3, "Co 3d": 0.35, "Ru 4d": 0.7}}, "ground_state": {"method": "r²SCAN", "program": "our DFT code", "energy_above_hull_meV_per_atom": 33, "magnetic_order": "ferromagnetic"}, "notes_on_the_results": {"notes": ["Within 1.5 eV of the Fermi level the density of states, per eV and atom and averaged over about 0.1 eV, is highest (1.95) at −1.20 eV. Within 1.5 eV of the Fermi level it is lowest (0.48) at +1.15 eV."]}, "run_times": {"this_property": ["Our DFT code, r²SCAN single point with density of states (12 atoms, 9×9×9 k-mesh, 17×17×17 k-mesh for the density of states, spin-polarised): 6.6 min on 16 vCPUs (Intel Xeon)."]}}